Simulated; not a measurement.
{"formula": "AmZn3P3", "space_group": "Cmcm", "property": "plasma frequency and Fermi velocity", "method": {"name": "r²SCAN", "program": "The DFT code and BoltzTraP2 26.3.1", "known_error": "In our tests on 28 metals, its plasma frequencies missed the measured ones by 13% in the median and were mostly too high, most of all in the magnets Fe and FeSn, at 1.7 and 2.6 times the measured."}, "notes": ["BoltzTraP2 interpolated the bands from 660 irreducible k-points. The sums over the Fermi surface are at 300 K, without spin–orbit coupling. The plasma frequency is Drude's, unscreened. All electrons are taken to have one mean free path λ, which isn't calculated. Correlations that make electrons heavier are left out.", "In reality an actinide's 5f bands are much changed by spin–orbit coupling and by correlation, which are left out, so these figures are only a rough guide wherever those bands reach the Fermi level.", "These are the figures of the magnetic order that is given, and can change much with that order.", "The remaining notes are on the crystal's structure and ground state.", "The crystal's relaxation began in space group Ama2 with 14 atoms in the primitive cell, and ended within 0.03 Å of the higher symmetry of space group Cmcm.", "Nearly all the compounds of Am from which the hull is built are copies of like elements' compounds, so a missing competing phase is likelier than usual.", "A partly filled 5f shell has several states in r²SCAN, and a calculation can end in one that is up to 0.1 eV per atom above the lowest, with another gap and another ranking of the magnetic orders. In our tests, r²SCAN's volumes for metals with moments on americium ran from 4 to 15% too large. In our tests against measurement, r²SCAN bound trivalent americium too weakly, by about 0.8 eV for each Am atom, and tetravalent by 0.4. So it can make americium divalent where it really isn't.", "The ground state's moments on americium are the spins alone, without the orbital moments that spin–orbit coupling brings. In trivalent americium, the usual kind, the orbital moment cancels the spin, so americium may really have no moment.", "DFT can miss strong correlation in the 5f bands of americium, so the real states at the Fermi level may be quite different.", "r²SCAN can give a metal moments that are too large, or that the real one lacks, and can choose the wrong order."], "caution": "The crystal's structure or ground state is in some doubt; see the notes after the results.", "structure": {"cell": {"a": 4, "b": 6.936, "c": 19.687}, "sites": [["Am", "4a", 0, 0, 0], ["Zn", "4c", 0, 0.3099, 0.25], ["Zn", "8f", 0, 0.3319, 0.6282], ["P", "4c", 0, 0.6422, 0.25], ["P", "8f", 0, 0.3338, 0.0859]], "relaxed_in": "r²SCAN", "starting_structure": "a guess, made by putting other elements into another crystal's structure, with its cell estimated from like compounds, by learned potentials and a fit to DFT's volumes"}, "values": {"plasma_frequency_eV": 2.06, "rms_fermi_velocity_1e5_m_per_s": 2.8, "resistivity_times_mean_free_path_1e-16_ohm_m2": 36.2, "lowest_plasma_frequency_eV": 0.3, "highest_plasma_frequency_eV": 2.55, "resistivity_times_mean_free_path_along_best_axis_1e-16_ohm_m2": 23.8, "resistivity_times_mean_free_path_along_worst_axis_1e-16_ohm_m2": null}, "ground_state": {"method": "r²SCAN", "program": "dft", "energy_above_hull_meV_per_atom": 19, "magnetic_order": "antiferromagnetic", "kind_of_order_is_decided_in_this_method": false}, "notes_on_the_results": {"notes": ["The plasma frequency is 2.55 eV along a, 2.47 along b and 0.30 along c, with a root mean square of 2.06. On their own k-mesh, these sums have 0.40 states per eV and atom at the Fermi level.", "The resistivity times λ is 23.8 × 10⁻¹⁶ Ω m² along a, 25.0 along b and 1200 along c, with a harmonic mean of 36.2. A product of over 999 isn't given as a value, since it is only rough, and the k-mesh's noise can make it far too low.", "The remaining notes are on the crystal's structure and ground state.", "The magnetic order is undecided, since the lowest states are too close to rank with confidence."]}, "run_times": {"this_property": ["r²SCAN single point with band energies, 5 runs (14 atoms, 320 k-points, spin-polarised): from 2.3 min (bands at 86 k-points) to 5.3 min (bands at 660 k-points) on 16 vCPUs (Intel Xeon), summing to 22 min.", "BoltzTraP2, band interpolation and Boltzmann transport, 3 runs (14 atoms, 14 bands): from 5 s (86 irreducible k-points) to 7 s (660 irreducible k-points) on 4 vCPUs, summing to 17 s.", "Together these used 5.8 vCPU-hours."]}}